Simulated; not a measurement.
{"formula": "RuP2", "space_group": "Pnnm", "property": "an insulator's quasiparticle gap, as photoemission measures it", "method": {"name": "G₀W₀, starting from the crystal as relaxed in r²SCAN", "program": "dft", "settings": {"start": "PBE"}, "as_run": ["G₀W₀ from PBE, by the DFT code, on the structure that r²SCAN relaxed in the DFT code, with the screening's full dependence on frequency and without spin–orbit coupling or phonons."], "by_quantity": ["band gap, least direct gap: G₀W₀ from PBE"], "in_general": "One step of many-body perturbation theory corrects a starting functional's band edges for screened exchange and correlation. Excitons, phonons and spin–orbit coupling, which usually lower absorption edges, are left out. Started from r²SCAN it averaged 0.1 eV above 24 simple solids' measured gaps, and started from HSE06 0.3, scattering by 0.2. From r²SCAN, shallow filled d levels left gaps too narrow, by 1.4 eV in CuCl and 0.5 in ZnO, probably partly because our basis is incomplete. The DFT code calculates the quasiparticle levels. Our own scripts extrapolate them in plane waves and k-points, interpolate the corrections onto the crystal's denser bands, and for heavy atoms may estimate spin–orbit coupling from its effect in r²SCAN.", "caveats": ["One step of GW depends on its start. From PBE it usually leaves gaps too narrow, most with shallow filled d levels, or where it more than doubles PBE's gap."]}, "notes": ["G₀W₀ from PBE, by the DFT code, on the structure that r²SCAN relaxed in the DFT code, with the screening's full dependence on frequency and without spin–orbit coupling or phonons."], "caution": "Some of these results are doubtful; see the notes after them.", "values": {"band_gap_by_G₀W₀_from_PBE_in_eV": 0.88, "least_direct_gap_by_G₀W₀_from_PBE_in_eV": 1.3, "excess_of_the_least_direct_gap_over_the_band_gap_by_G₀W₀_from_PBE_in_eV": 0.42}, "structure": {"cell": {"a": 5.116, "b": 5.902, "c": 2.896}, "sites": [["Ru", "2a", 0, 0, 0], ["P", "4g", 0.1628, 0.3736, 0]], "relaxed_in": "r²SCAN", "starting_structure": "a measured one from the Crystallography Open Database"}, "notes_on_the_results": {"notes": ["Band gap by G₀W₀: 0.88 eV, indirect, from a point near k = (0.49, 0.5, 0.14) to a point near k = (0, 0, 0.22). The least direct gap is 1.30 eV, at a point near k = (0, 0.25, 0.22). Here k is in the reciprocal axes of the conventional cell.", "In PBE, G₀W₀'s two edge states lie 0.49 eV apart. With bare exact exchange in place of PBE's exchange and correlation they would lie 5.2 eV apart, so screening takes back 4.3 eV. The quasiparticles' weights Z are 0.77 at the top and 0.75 at the bottom.", "Convergence: 128 k-points, with the screening and the empty bands cut off at 100 eV, give an unconverged 1.02 eV. Extrapolating the mesh, from 64 and 128 points, changes that by 0.00 eV. Extrapolating the basis, by runs with harder PAW files and cutoffs of up to 400 eV on a coarser mesh, and by a remainder that is fitted to higher cutoffs in small cells, changes it by −0.14 eV. An edge lies between the mesh's points, where the correction is interpolated. The numerical error is about ±0.10 eV, mostly from interpolating between the mesh's k-points.", "Spin–orbit coupling changes r²SCAN's gap by under 0.02 eV."], "on_the_method": {"caveats": ["An edge lies between the mesh's points, where the correction is interpolated. The numerical error is about ±0.10 eV, mostly from interpolating between the mesh's k-points."], "uncertainty_of_the_calculation": {"band gap": "0.1 eV"}}}, "run_times": {"this_calculation": ["G₀W₀@PBE quasiparticle energies with their ground state, 6 runs (6 atoms): from 7 s (4 k-points, 225 bands, 100 eV screening cutoff) to 8.4 min (128 k-points, 225 bands, 100 eV screening cutoff) on 4 vCPUs (Intel Xeon), summing to 22 min.", "r²SCAN single point with band energies, 2 runs (6 atoms, 270 k-points): 6 s (bands at 3 k-points) and 8 s (bands at 34 k-points) on 4 vCPUs (Intel Xeon).", "r²SCAN+SOC single point with band energies (6 atoms, 168 k-points, with a search for the band edges over many further k-points): 7 s on 16 vCPUs (Intel Xeon).", "Together these used 89 vCPU-minutes."]}}